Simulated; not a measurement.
{"material": "amorphous Pb₄₂Ge₂₅Bi₂₁Nb₁₂ oxide", "family": "optical oxide films and glasses", "design": {"base": "Pb", "second": "Ge", "second_percent": 25, "third": "Bi", "third_percent": 21, "fourth": "Nb", "fourth_percent": 12}, "nominal_atomic_percent": {"Bi": 8.28, "Ge": 9.86, "Nb": 4.73, "O": 60.55, "Pb": 16.57}, "method": "One cell of this glass, which learned potentials quenched from the melt and DFT then relaxed. One cell's values scatter about the glass's. Springs kept the hot anions from pairing. So fast a quench leaves more disorder than a real glass has, and the composition may really crystallise or unmix. VASP then calculated the cells in r²SCAN+rVV10 at one k-point, without spin. A learned potential proposes how the ions follow a strain or a field, and directions in which it slides are pinned. That can leave one cell's modulus a fifth too high. The moduli are Voigt's averages, an upper bound. Neighbours are counted within 1.32 times the cation's usual distance to its three nearest anions, and their means are over the cations. The mean bond length averages each kind of bond's median. The formation energy is from the elements' crystals and molecules, with no correction. The electrons' responses are plain r²SCAN's. The spectrum is of independent electrons on a finer mesh, with the empty bands raised by HSE06's shift. Tauc's line is fitted where α is 30,000 to 200,000 per cm, and no gap is given where it ends well below the cells' lowest transitions. The index is at 633 nm, from ε∞ in a finite field, with that spectrum's dispersion.", "check_against_measurements": {"summary": "Against measurements on dense films and bulk glasses of oxides and oxynitrides, this method's mean error, and its root-mean-square error in a change, were: density 1% low and 5% (45 cases); Young's modulus 18% low and 21% (29 cases); index 1% high and 3% (34 cases); dielectric constant κ 3% low and 37% (76 cases); Tauc gap 13% low and 23% (31 cases, and 1 with no value). Over amorphous materials of all sorts, they were 1% high and 2% for 50 bond lengths, and 1% high and 13% for 53 coordination numbers. No formation energy or thermal conductivity was compared.", "properties": {"density": {"bar": "met", "least_change_taken_as_resolved": "12%"}, "Young's modulus": {"bar": "missed, with an error in a change of 21% (23% among films), against a bar of 11% and 64% for predicting no change", "least_change_taken_as_resolved": "26%"}, "refractive index": {"bar": "missed, with an error in a change of 4.1% among films, against a bar of 3.5% and 19% for predicting no change", "least_change_taken_as_resolved": "7%"}, "dielectric constant κ": {"bar": "missed, with an error in a change of 37% (45% among films), against a bar of 15% and 90% for predicting no change", "least_change_taken_as_resolved": "57%"}, "Tauc gap": {"bar": "missed, with an error in a change of 23%, against a bar of 9% and 39% for predicting no change", "least_change_taken_as_resolved": "26%"}, "mean bond length": {"bar": "missed, with an error in a change of 2.7% among films, against a bar of 2% and 22% for predicting no change", "least_change_taken_as_resolved": "4%"}, "mean coordination number": {"bar": "missed, with an error in a change of 13% (15% among films), against a bar of 10% and 69% for predicting no change", "least_change_taken_as_resolved": "17%"}}}, "atoms_in_the_cell": {"Bi": 7, "Ge": 10, "Nb": 5, "O": 60, "Pb": 17}, "density_g_per_cm3": 6.95, "youngs_modulus_gpa": 38.289, "mean_coordination": 4.615, "mean_bond_length_angstrom": 2.17, "formation_energy_ev_per_atom": -1.72, "bulk_modulus_gpa": 32.591, "shear_modulus_gpa": 14.679, "hse06_gap_between_levels_at_gamma_ev": 3.519, "failures": ["It gave no response to a field. Its Born charges missed their sum rule by over 0.1 e an atom, as a stalled run's can, and it is left out."], "structure_from_the_learned_potential": {"cubic_cell_side_angstrom": 12.112, "positions_angstrom": {"Bi": [[1.639, 1.472, 11.237], [9.205, 1.0, 6.364], [5.461, 0.797, 5.487], [10.898, 1.919, 2.708], [9.212, 8.707, 0.557], [3.36, 0.671, 8.442], [0.441, 10.287, 1.224]], "Ge": [[4.568, 7.507, 4.684], [0.83, 6.955, 0.615], [6.594, 11.583, 8.61], [6.872, 11.259, 11.593], [6.257, 9.413, 6.329], [4.122, 9.328, 2.087], [5.714, 8.467, 11.795], [0.57, 0.119, 6.934], [1.942, 5.779, 5.737], [8.465, 3.737, 4.181]], "Nb": [[8.113, 7.271, 4.142], [7.084, 2.051, 1.58], [3.653, 5.935, 11.131], [2.318, 2.336, 4.743], [11.257, 2.585, 8.979]], "O": [[1.047, 1.939, 3.468], [10.076, 6.519, 8.172], [2.097, 5.265, 10.28], [6.603, 3.321, 0.281], [8.677, 6.373, 2.643], [3.602, 8.487, 3.565], [10.424, 1.886, 10.366], [6.531, 9.924, 7.99], [0.876, 6.919, 5.032], [1.077, 5.718, 1.842], [2.242, 7.41, 11.83], [10.518, 10.528, 0.548], [4.708, 8.514, 6.14], [9.816, 7.646, 4.998], [6.157, 10.642, 5.11], [7.513, 8.217, 6.111], [9.264, 10.898, 5.818], [3.458, 3.239, 3.299], [3.91, 5.214, 0.678], [4.131, 2.611, 5.866], [9.618, 8.679, 10.579], [11.441, 4.383, 9.658], [5.82, 1.424, 2.828], [1.68, 4.104, 5.246], [6.425, 0.665, 0.209], [7.927, 2.345, 5.108], [8.333, 5.209, 5.141], [3.397, 2.529, 11.347], [11.62, 6.459, 11.681], [5.475, 10.159, 11.369], [6.075, 6.881, 4.11], [8.767, 5.5, 11.444], [3.378, 0.499, 4.332], [0.632, 10.02, 11.292], [2.835, 9.935, 1.072], [11.352, 0.715, 7.864], [5.142, 8.14, 1.313], [3.652, 6.053, 5.147], [0.304, 11.072, 5.656], [4.331, 11.7, 6.833], [10.396, 0.768, 4.331], [10.098, 3.094, 7.548], [7.293, 7.796, 11.767], [8.812, 1.517, 1.808], [2.616, 11.998, 10.384], [7.816, 10.382, 0.653], [7.697, 11.436, 10.03], [0.129, 8.241, 1.666], [1.113, 2.237, 9.316], [5.178, 0.034, 9.435], [4.686, 7.565, 10.718], [7.116, 0.582, 7.366], [5.071, 10.747, 2.491], [4.755, 4.872, 10.034], [1.831, 5.773, 7.474], [10.172, 3.644, 3.669], [1.842, 11.327, 7.79], [7.42, 3.723, 2.743], [1.505, 1.496, 6.315], [7.954, 8.879, 3.246]], "Pb": [[11.523, 6.436, 3.45], [3.878, 0.532, 2.114], [5.509, 2.695, 10.533], [0.069, 6.584, 9.361], [10.744, 10.669, 4.266], [2.84, 4.079, 8.544], [10.581, 4.426, 11.833], [2.756, 9.689, 10.681], [10.657, 10.694, 10.375], [2.315, 3.829, 1.456], [9.526, 8.801, 6.961], [2.802, 10.526, 5.557], [7.111, 5.596, 0.989], [8.294, 6.848, 9.69], [7.346, 10.987, 3.122], [10.38, 5.145, 6.494], [5.152, 4.133, 4.472]]}}, "structure_relaxed_by_dft": {"cubic_cell_side_angstrom": 11.946, "positions_angstrom": {"Bi": [[1.781, 1.237, 11.107], [9.204, 0.93, 6.134], [5.429, 0.688, 5.34], [10.824, 1.853, 2.507], [8.995, 8.457, 0.437], [3.379, 0.72, 8.226], [0.37, 10.239, 1.131]], "Ge": [[4.642, 7.327, 4.782], [0.77, 6.904, 0.594], [6.662, 11.521, 8.494], [6.738, 11.177, 11.467], [6.29, 9.26, 6.331], [4.056, 9.239, 2.198], [5.432, 8.497, 11.471], [0.526, 11.941, 6.887], [1.965, 5.744, 5.79], [8.447, 3.692, 4.102]], "Nb": [[8.143, 7.152, 4.126], [6.942, 2.125, 1.584], [3.49, 5.998, 10.897], [2.303, 2.326, 4.737], [11.008, 2.416, 8.976]], "O": [[1.058, 1.965, 3.424], [9.841, 6.373, 8.045], [1.905, 5.16, 10.317], [6.327, 3.423, 0.366], [8.703, 6.224, 2.648], [3.7, 8.314, 3.67], [10.137, 1.716, 10.346], [6.567, 9.824, 7.982], [1.012, 6.908, 4.967], [1.133, 5.618, 1.747], [2.101, 7.478, 11.575], [10.241, 10.272, 0.435], [4.767, 8.299, 6.255], [9.86, 7.574, 4.929], [6.095, 10.385, 5.021], [7.56, 8.06, 6.12], [9.127, 10.637, 5.64], [3.442, 3.31, 3.405], [3.954, 5.283, 0.57], [4.076, 2.448, 5.931], [9.335, 8.498, 10.269], [11.205, 4.236, 9.588], [5.746, 1.452, 2.857], [1.642, 4.041, 5.394], [6.313, 0.772, 0.204], [7.847, 2.283, 4.968], [8.369, 5.118, 5.145], [3.425, 2.481, 10.897], [11.293, 6.442, 11.601], [5.292, 10.205, 11.083], [6.115, 6.691, 4.124], [8.468, 5.462, 11.276], [3.346, 0.452, 4.274], [0.607, 10.091, 10.999], [2.613, 10.091, 1.737], [11.111, 0.555, 7.814], [4.799, 8.086, 1.125], [3.706, 5.89, 5.245], [0.271, 10.764, 5.617], [4.334, 11.416, 6.779], [10.306, 0.597, 4.037], [9.888, 2.924, 7.496], [6.971, 7.715, 11.464], [8.697, 1.616, 1.699], [2.86, 11.683, 10.167], [7.585, 10.181, 0.67], [7.698, 11.359, 9.966], [0.128, 8.182, 1.679], [0.993, 1.994, 9.28], [5.327, 0.423, 9.207], [4.396, 7.677, 10.326], [7.24, 0.553, 7.171], [5.132, 10.615, 2.432], [4.543, 4.975, 9.703], [1.823, 5.861, 7.523], [10.151, 3.547, 3.6], [1.798, 11.061, 7.767], [7.314, 3.781, 2.739], [1.453, 1.371, 6.262], [7.919, 8.717, 3.175]], "Pb": [[11.447, 6.318, 3.447], [3.787, 0.449, 2.042], [5.578, 2.823, 10.269], [11.862, 6.511, 9.284], [10.638, 10.308, 4.116], [2.669, 3.988, 8.527], [10.267, 4.392, 11.752], [2.339, 9.515, 9.75], [10.288, 10.62, 10.127], [2.447, 3.811, 1.399], [9.588, 8.687, 6.945], [2.761, 10.28, 5.434], [6.838, 5.64, 1.066], [7.943, 6.71, 9.444], [7.378, 10.851, 3.052], [10.337, 4.936, 6.469], [5.215, 4.022, 4.623]]}}, "run_times": ["melt and quench on the learned potential PET-MAD-S 1.6 (with VASP's single points, to correct its pressure), 6 runs (96 to 104 atoms): 4,511 to 7,278 s each on 4 vCPUs (Intel Xeon).", "r²SCAN+rVV10 relaxation in VASP, 6 runs (96 to 104 atoms): 1,008 to 5,805 s each on 16 vCPUs (AMD EPYC, Intel Xeon).", "r²SCAN response to a field in VASP, with no result, 2 runs: 10,348 to 12,627 s each on 16 vCPUs (AMD EPYC).", "r²SCAN+rVV10 elastic constants in VASP, 6 runs (96 to 104 atoms): 1,622 to 3,534 s each on 16 vCPUs (AMD EPYC, Intel Xeon).", "HSE06 levels in VASP, 4 runs (96 to 104 atoms): 281 to 514 s each on 16 vCPUs (AMD EPYC, Intel Xeon).", "r²SCAN optical spectrum in VASP, 4 runs (96 to 104 atoms): 987 to 1,799 s each on 16 vCPUs (AMD EPYC).", "r²SCAN response to a field in VASP, 2 runs (99 to 104 atoms): 7,130 to 10,035 s each on 16 vCPUs (AMD EPYC).", "a step, with no result, 2 runs: 4,957 to 18,233 s each on 16 vCPUs (AMD EPYC, Intel Xeon).", "r²SCAN+rVV10 force constants in VASP (104 atoms): 1,416 s on 16 vCPUs (Intel Xeon)."]}